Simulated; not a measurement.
{"formula": "TaRuS4", "space_group": "Amm2", "property": "optical response and colour of a metal", "method": {"name": "r²SCAN+rVV10", "program": "dft", "known_error": "In our tests on 21 metals, its reflectance near 633 nm missed the measured one by 4 percentage points in the median, but by 19 to 28 in copper, TiN and AuAl₂, and in an earlier test by 38 in VN."}, "notes": ["The spectrum is that of independent particles, without local fields or spin–orbit coupling. The free electrons' damping isn't calculated, but taken as 0.1 eV. The transitions between bands are smeared by 0.1 eV, and their lifetimes, which would smooth peaks and dips, are left out.", "A reflectance is a flat surface's at normal incidence, and the colour is that of its mirror reflection in daylight. They and ε are means over polarisations. The film is free-standing and has that mean ε, and the sunlight is AM1.5G. The sphere is far smaller than the wavelength, and a value for a range is a mean over photon energy. The dip is the lowest clear local minimum from 390 to 750 nm, and its place is only rough.", "Local fields would change ε most for light polarised perpendicular to its layers.", "The lowest plasmon is taken as the first energy at which ε₁ rises through zero with an ε₂ under 2, or under 5 if that zero is sharp. The strongest peak of energy loss can lie far higher."], "values": {"unscreened_plasma_energy_of_free_electrons_eV": 1.6, "least_unscreened_plasma_energy_over_polarisations_eV": 0.47, "polarisation_of_plasmon_and_onset": "along a", "lowest_plasmon_eV": 0.56, "interband_onset_eV": 1.0, "width_of_clear_window_above_plasmon_eV": 0.44, "reflectance_percent": {"450 nm": 33, "550 nm": 40, "633 nm": 38, "650 nm": 36}, "permittivity_at_633_nm": {"ε1": 17, "ε2": 6.0}, "dip_in_reflectance": {"wavelength_nm": 430, "reflectance_percent": 32}, "interband_ε2": {"0.5 eV": 0.15, "0.75 eV": 0.4, "1 eV": 1.1, "1.25 eV": 5.3, "1.5 eV": 7.3, "2 eV": 7.3, "3 eV": 7.3, "5 eV": 9.2}, "colour_CIELAB": {"L*": 70, "a*": -5, "b*": 7, "C*": 9}, "sunlight_absorbed_by_an_opaque_piece_percent": 64, "daylight_through_a_10_nm_film_percent": 33, "width_of_hyperbolic_range_eV": 0.19, "absorption_of_a_small_sphere_in_water_um2_per_um3": {"400 to 700 nm": 8.1, "700 to 1350 nm": 2.0}, "mean_interband_ε2_from_800_to_2500_nm": 2.8}, "structure": {"cell": {"a": 3.333, "b": 12.255, "c": 5.458}, "sites": [["Ru", "2a", 0, 0, 0], ["Ta", "2b", 0.5, 0, 0.4935], ["S", "4d", 0, 0.1277, 0.3281], ["S", "4e", 0.5, 0.1207, 0.8429]], "relaxed_in": "r²SCAN+rVV10", "starting_structure": "a calculated one from the Open Quantum Materials Database"}, "ground_state": {"method": "r²SCAN+rVV10", "program": "dft", "energy_above_hull_meV_per_atom": 97, "magnetic_order": "none"}, "notes_on_the_results": {"notes": ["The free electrons' plasma energy is 1.60 eV (2.3 along a, 0.5 along b and 1.5 along c). The plasmon is given for light polarised along a, where the crystal conducts best. With the transitions between bands, the lowest plasmon lies at 0.56 eV, where that polarisation's ε₁ rises through zero and ε₂, with the free electrons' part, is 3.0. With such a loss a zero counts only if its width is under a fifth of its energy, and this one's width is 0.10 eV, which depends on the assumed damping. By axis, the lowest plasmons are: 0.56 eV along a, none under 8 eV (a zero at 0.11 eV is too damped) along b and none under 8 eV (a zero at 0.37 eV is too damped) along c.", "Up to 8 eV, the mean ε₂ of the transitions between bands has 5 peaks, of which the lowest in energy and the most prominent are 7.6 at 1.5 eV, 14 at 2.4 eV, 12 at 3.7 eV and 10 at 5.9 eV. For light polarised along a, the ε₂ of the transitions between bands first reaches 1 at 1.00 eV. It stays under 1 from the plasmon up to 1.00 eV, which is a clear window of 0.44 eV.", "At 633 nm, by axis, ε is 21 + 8.9i along a, 11 + 2.5i along b and 18 + 6.7i along c. Depending on the polarisation, it reflects 44% along a, 30% along b and 40% along c, a contrast of 14 points.", "Between 0.5 and 5 eV, a small sphere of it in water absorbs with its most prominent peak at 2.68 eV, where its cross-section for each volume is 15 μm² per μm³ and ε is 1.2 + 8.5i for the polarisation that absorbs most. By 5 eV that cross-section has risen further, to 40. The sphere's plasmon needs ε₁ near −3.5 and a small ε₂.", "From 0.3 eV, the lowest energy that is looked at, to 0.49 eV the crystal is hyperbolic: ε₁ is negative for one polarisation and positive for another, and in both larger in size than ε₂. The loss matters least at 0.33 eV, where ε is −28 + 13i along a, 8.1 + 0.58i along b and −3.5 + 5.9i along c. Its upper end is set by the negative ε₁, and just beyond it ε is −4.0 + 4.0i along a.", "The remaining notes are on the crystal's structure and ground state.", "Another structure of this formula, one built by analogy with a form of TaRuTe₄, in space group Pmn2_1, lies 12 meV per atom below the crystal."]}, "run_times": {"this_property": ["r²SCAN+rVV10 single point with independent-particle optics (6 atoms, 512 k-points, 70 bands, k·p interpolation between the k-points): 69 s on 4 vCPUs (AMD EPYC)."]}}